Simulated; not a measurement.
{"property": "how strain changes a hop's barrier", "host": "4H-SiC", "formula": "SiC", "defect": "an interstitial Mg", "symbol": "Mg_i", "method": "Plane-wave PAW DFT, in a supercell of 160 sites with one k-point away from Γ, Gaussian smearing of 0.01 eV and no symmetry, at 0 K and without vibrations, dispersion or spin–orbit coupling. The starts are the lowest form and the highest saddle of the lowest path for long-range travel that a search with elastic bands had found in r²SCAN, without strain and with an older build. r²SCAN relaxed the atoms to 0.005 eV/Å without strain, and to 0.01 at each strain of the series. The saddle, to twice those forces, came from a minimum-mode search that tested its curvature and order once but not its ends, and was mostly followed by relaxations across that mode and our own Newton steps along it. HSE06 and PBEsol each moved the atoms again, without strain. Each method has its own lattice and elastic constants, and its cutoff's middle is 450 eV in r²SCAN, 390 eV in HSE06 and 390 eV in PBEsol. Each relaxed cell was searched for lower electronic states. A strained one starts from the unstrained structure and magnetic order, so another form may come lower under strain. Dipoles come from the stress less the perfect supercell's, averaged over the defect's own symmetry. Charged formation energies have Kumagai and Oba's correction, with r²SCAN's static permittivity and its slope in the strain. Their dipoles take the band edge's own slope, in place of the program's estimated offset. A barrier is a plain difference of energies.", "known_error": "This kind missed its check against measurements. The main methods missed five measured migration volumes, all small, by 93% of their mean size on average. Only one was in a host with a gap, germanium, where r²SCAN has the right sign but over twice the size. No saddle's anisotropy was checked. A migration volume can depend on the supercell's size, mostly in oxides and Ge. In r²SCAN a larger supercell changed 13 of 77 migration volumes by over 10% and 0.5 Å³, with a median of 19% among those. Ten of them were among the 32 in oxides, and two among the five in Ge.", "definitions": "Strain and stress are positive in tension. The conventional cell's a lies along x and its b in the plane of x and y, and tensors are listed as xx, yy, zz, yz, xz and xy. The elastic dipole is minus the formation energy's slope in the strain, with the atoms' chemical potentials fixed. The relaxation volume is that energy's slope in the pressure, where 1 Å³ is 6.24 meV/GPa. It's the crystal's change of volume at a fixed number of sites. An atom's listed neighbours are only its nearest, and may leave out bonds that are over about a tenth longer. A charged defect's values depend on where its electrons go, and have the Fermi level tied to the valence band's top unless they name the conduction band. Where a strain splits either edge, dipoles and slopes take its mean. The barrier is the saddle's energy over the lowest form's, which needn't lie beside it, and leaves out the defect's formation. The migration dipole is the saddle's less the mean over the lowest form's orientations, and a positive migration volume means that pressure raises the barrier. Under biaxial strain the crystal is a film on the named plane with a free face, and under uniaxial stress a bar along the named direction with free sides, both by linear elasticity. Slopes are for the printed orientation under each equivalent plane or direction. The series takes at each sign the one that lowers the energy most, as if the defect could turn, and does so for the form and the saddle separately, so it gives the easiest copy of this hop, which needn't be enough for long-range travel. The barrier's slopes hold only while a strain splits the lowest form's orientations by less than kT.", "notes": ["This charge needn't be the stable one at a given Fermi level.", "Without strain, one such path runs only within one plane, or any equivalent one, and the search found none as low that spreads further."], "host_crystal": {"space_group": "P6_3mc", "a_b_c_Å": {"r²SCAN": [3.078, 3.078, 10.077], "HSE06": [3.073, 3.073, 10.056], "PBEsol": [3.078, 3.078, 10.075]}, "volume_per_atom_Å3": {"r²SCAN": 10.33, "HSE06": 10.28, "PBEsol": 10.33}, "bulk_modulus_GPa": {"r²SCAN": 227, "HSE06": 233, "PBEsol": 222}, "elastic_constants_in_r²SCAN_GPa": {"C11": 524, "C12": 108, "C13": 51, "C33": 573, "C44": 172, "C66": 208}, "band_gap_eV": {"r²SCAN": 2.61, "HSE06": 3.15, "PBEsol": 2.12}, "gap_under_pressure_meV_per_GPa": {"r²SCAN": 2.2, "HSE06": 2.4, "PBEsol": 1.1}}, "lowest_form": {"charge": 2, "net_spin_μB": 0, "structure_in_r²SCAN": {"point_group_within_0.1_Å": "3m", "in_words": "One Mg lies between the sites, with 3 C at 2.02 to 2.03 Å, 3 Si at 2.24 Å, 3 C at 2.38 Å and 3 Si at 2.47 to 2.48 Å.", "nearest_atoms_Å": ["Mg 0.00 0.00 0.00", "C 1.56 0.90 0.92", "C 0.00 -1.81 0.92", "C -1.56 0.90 0.92", "Si -1.70 0.98 -1.09", "Si 1.70 0.98 -1.09", "Si 0.00 -1.96 -1.09", "C 0.00 1.76 -1.59", "C -1.53 -0.88 -1.59", "C 1.53 -0.88 -1.59", "Si 0.00 1.87 1.61", "Si 1.62 -0.94 1.61", "Si -1.62 -0.94 1.62"]}, "Bader_charges_and_volumes_in_r²SCAN": "Mg +1.66 e and 3.8 Å³; the perfect host's C -2.89 e and 16.4 Å³; the perfect host's Si +2.89 e and 4.2 Å³", "elastic_dipole_eV": {"r²SCAN": [19.3, 19.3, 6.6, 0.0, 0.0, 0.0], "HSE06": [18.9, 18.9, 6.1, 0.0, 0.0, 0.0], "PBEsol": [19.1, 19.1, 5.9, 0.0, 0.0, 0.0]}, "relaxation_volume_Å3": {"r²SCAN": 10.6, "HSE06": 10.0, "PBEsol": 10.6}, "relaxation_volume_with_the_Fermi_level_at_the_conduction_band_Å3": {"r²SCAN": 11.3, "HSE06": 10.8, "PBEsol": 11.0}}, "saddle": {"charge": 2, "net_spin_μB": 0, "structure_in_r²SCAN": {"point_group_within_0.1_Å": "1", "in_words": "One Mg lies between the sites, with 2 C at 1.88 to 1.96 Å, 1 C at 2.23 Å and 3 Si at 2.27 to 2.36 Å. One Si lies between the sites, with 4 C at 1.80 to 1.95 Å, 1 Mg at 2.27 Å and 1 Si at 2.40 Å. A site of Si, which in the perfect crystal has 4 neighbours at a mean 1.89 Å, is empty, with 3 C at 1.89 to 2.03 Å and 1 C at 2.35 Å from its middle. The host's other largest moves are C by 0.47 Å.", "nearest_atoms_Å": ["Si 0.19 -0.36 -1.04", "Mg -0.36 0.64 0.93", "C 0.17 -2.12 -0.64", "C 1.69 0.63 -0.58", "C 0.22 -0.28 2.46", "C 0.17 -0.29 -2.96", "C -1.44 0.65 -0.71", "C -1.32 2.36 1.97", "Si 0.27 1.54 2.91", "Si -1.43 2.54 0.01", "Si 0.17 -2.24 -2.53"]}, "Bader_charges_and_volumes_in_r²SCAN": "Mg +1.64 e and 4.4 Å³; Si +2.85 e and 4.1 Å³", "elastic_dipole_eV": {"r²SCAN": [14.6, 19.3, 27.8, 0.3, 5.5, 0.1], "HSE06": [14.4, 19.0, 27.6, 0.3, 5.5, 0.2], "PBEsol": [14.9, 19.2, 26.4, 0.4, 5.0, 0.2]}, "relaxation_volume_Å3": {"r²SCAN": 14.6, "HSE06": 14.0, "PBEsol": 14.6}, "relaxation_volume_with_the_Fermi_level_at_the_conduction_band_Å3": {"r²SCAN": 15.3, "HSE06": 14.8, "PBEsol": 14.9}}, "hop": {"largest_moves_between_its_ends": "Mg by (1.5, 0.4, -0.6) Å and Si by (-0.1, -0.1, -1.0) Å", "barrier_eV": {"r²SCAN": 2.5, "HSE06": 2.57, "PBEsol": 2.38}, "migration_dipole_eV": {"r²SCAN": [-4.7, 0.0, 21.3, 0.3, 5.5, 0.1], "HSE06": [-4.5, 0.1, 21.6, 0.3, 5.5, 0.2], "PBEsol": [-4.3, 0.0, 20.5, 0.4, 5.0, 0.2]}, "migration_volume_Å3": {"r²SCAN": 4.0, "HSE06": 4.0, "PBEsol": 4.0}, "slopes_of_the_barrier": {"meV_per_%_of_biaxial_strain": {"(0 0 1)": {"r²SCAN": 85, "HSE06": 87, "PBEsol": 86}}, "meV_per_%_of_strain_under_uniaxial_stress": {"[1 0 0]": {"r²SCAN": 62, "HSE06": 62, "PBEsol": 60}, "[1 1 0]": {"r²SCAN": 18, "HSE06": 19, "PBEsol": 19}, "[0 1 0]": {"r²SCAN": 21, "HSE06": 22, "PBEsol": 23}}}, "classical_rates_with_an_assumed_prefactor_of_1e13_per_s": {"at_400_°C": {"log10_of_hops_per_s": {"r²SCAN": -5.8, "HSE06": -6.2, "PBEsol": -4.8}, "factor_at_1_GPa_of_pressure": {"r²SCAN": 0.65, "HSE06": 0.65, "PBEsol": 0.65}, "range_of_the_methods_in_decades": 1.4}, "at_1000_°C": {"log10_of_hops_per_s": {"r²SCAN": 3.1, "HSE06": 2.8, "PBEsol": 3.6}, "factor_at_1_GPa_of_pressure": {"r²SCAN": 0.8, "HSE06": 0.8, "PBEsol": 0.8}, "range_of_the_methods_in_decades": 0.7}}}, "agreement_of_the_methods": "Each of the defect's volumes and slopes has 3 methods. Of the 9 that aren't close to zero, they agree on every sign, and their range is a median 4% of the largest size.", "series_in_r²SCAN": {"hydrostatic_pressure": {"volume_change_%": [-1.5, 0.0, 1.5], "pressure_GPa": [3.51, 0.0, -3.3], "lowest_form": {"mean_distance_from_Mg_to_its_3_nearest_C_Å": [2.017, 2.025, 2.033]}, "saddle": {"mean_distance_from_Mg_to_its_2_nearest_C_Å": [1.911, 1.92, 1.929]}, "barrier_eV": [2.589, 2.505, 2.421]}, "biaxial_strain_on_(0 0 1)": {"strain_%": [-2.0, -1.0, 0.0, 1.0, 2.0], "stress_GPa": [-13.58, -6.51, 0.0, 5.98, 11.45], "volume_change_per_unit_strain": 1.82, "lowest_form": {"mean_distance_from_Mg_to_its_3_nearest_C_Å": [1.997, 2.011, 2.025, 2.04, 2.054]}, "saddle": {"mean_distance_from_Mg_to_its_2_nearest_C_Å": [1.911, 1.915, 1.92, 1.925, 1.931]}, "barrier_eV": [2.312, 2.414, 2.505, 2.584, 2.652]}, "uniaxial_stress_along_[1 0 0]_unless_another_is_named": {"strain_%": [-1.0, 0.0, 1.0], "stress_GPa": [-5.12, 0.0, 4.86], "volume_change_per_unit_strain": 0.73, "lowest_form": {"mean_distance_from_Mg_to_its_3_nearest_C_Å": [2.019, 2.025, 2.031]}, "saddle": {"direction": ["[1 0 0]", null, "[1 1 0]"], "mean_distance_from_Mg_to_its_2_nearest_C_Å": [1.918, 1.92, 1.922]}, "barrier_eV": [2.44, 2.505, 2.521]}}, "run_times": ["r²SCAN relaxation and search for lower states of the perfect supercell, in the DFT code (160 atoms): 68 s on 8 vCPUs (AMD EPYC).", "r²SCAN relaxation and search for lower states, in the DFT code (161 atoms): 93 s on 8 vCPUs (AMD EPYC).", "r²SCAN relaxations and searches for lower states under strain of the perfect supercell, in the DFT code, 4 runs (160 atoms): 89 to 167 s each on 8 vCPUs (AMD EPYC).", "r²SCAN relaxations and searches for lower states under strain, in the DFT code (161 atoms): 382 s on 8 vCPUs (AMD EPYC).", "r²SCAN saddle search and search for lower states, in the DFT code (161 atoms): 212 s on 8 vCPUs (AMD EPYC).", "r²SCAN saddle searches and searches for lower states under strain, in the DFT code (161 atoms): 707 s on 8 vCPUs (Intel Xeon).", "HSE06 relaxation and search for lower states of the perfect supercell, in the DFT code (160 atoms): 23 s on one H100.", "HSE06 relaxation and search for lower states, in the DFT code (161 atoms): 32 s on one H200.", "HSE06 saddle search and search for lower states, in the DFT code (161 atoms): 19 s on one H200.", "PBEsol relaxation and search for lower states of the perfect supercell, in the DFT code (160 atoms): 33 s on 8 vCPUs (AMD EPYC).", "PBEsol relaxation and search for lower states, in the DFT code (161 atoms): 56 s on 8 vCPUs (AMD EPYC).", "PBEsol saddle search and search for lower states, in the DFT code (161 atoms): 66 s on 8 vCPUs (AMD EPYC)."]}